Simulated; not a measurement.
{"formula": "Hf3ZrN", "space_group": "Pm-3m", "property": "Bader charges", "method": {"name": "r²SCAN, with Bader's analysis of the density", "program": "our DFT code", "known_error": "In our tests on over 100 crystals, our DFT code's and VASP's mean charges of an element differed by 0.01 e in the median, and by about 0.3 e at most, in perchlorates, where our DFT code's match a calculation with all the electrons."}, "notes": ["A Bader charge is not an oxidation state: in a salt it's usually smaller, and in an alloy it also counts how the atoms share the space.", "Our own script averages the atoms' charges, and gives any maximum of the density on a bond between two like atoms of a non-metal or metalloid to those atoms.", "Electrons between the atoms, as in an electride, count as an atom's unless the density has a maximum there.", "The values leave out spin–orbit coupling."], "caution": "The crystal's structure or ground state is in some doubt; see the notes after the results.", "values": {"mean_charges_e": {"Hf": 0.63, "Zr": 0.2, "N": -2.08}, "mean_basin_volumes_Å3": {"Hf": 19.4, "Zr": 21.2, "N": 12.2}}, "structure": {"cell": {"a": 4.508}, "sites": [["Hf", "3c", 0, 0.5, 0.5], ["Zr", "1a", 0, 0, 0], ["N", "1b", 0.5, 0.5, 0.5]], "relaxed_in": "r²SCAN", "starting_structure": "a calculated one from the Alexandria database"}, "ground_state": {"method": "r²SCAN", "program": "our DFT code", "energy_above_hull_meV_per_atom": 83, "magnetic_order": "none"}, "notes_on_the_results": {"notes": ["The remaining notes are on the crystal's structure and ground state.", "Another structure of this formula, one from Alexandria in space group Cm, lies 45 meV per atom below the crystal."]}, "run_times": {"this_property": ["Our DFT code, r²SCAN single point with Bader charges (5 atoms, 11×11×11 k-mesh): 21 s on 4 vCPUs (AMD EPYC)."]}}